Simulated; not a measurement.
{"formula": "FrScPo2", "space_group": "P6_3/mmc", "property": "electric field gradients and quadrupole couplings", "method": {"name": "r²SCAN+rVV10", "program": "dft", "known_error": "In our tests on 74 crystals, 83 quadrupole couplings of various elements lay typically 10% from the measured ones, and within 25% four times in five, though small ones can be far off."}, "notes": ["The gradients are for atoms at rest. Vzz is the tensor's principal value of largest size. A coupling is the size of eQVzz/h, for the isotope's tabulated quadrupole moment Q (Stone, IAEA, INDC(NDS)-0833, 2021).", "Spin–orbit coupling is left out, which can move the gradients at and beside Po. In our tests it moved some heavy elements' by next to nothing, and Bi's in Bi₂Se₃ by over half.", "We haven't compared a gradient at Fr and Po with measurement, so the known error doesn't cover it.", "The remaining notes are on the crystal's structure and ground state.", "Nearly all the compounds of Fr and Po from which the hull is built are copies of like elements' compounds, so a missing competing phase is likelier than usual.", "The ground state's two gaps alone don't show whether spin–orbit coupling has inverted the bands.", "Without spin–orbit coupling, the gap in r²SCAN+rVV10 of a compound of Pb, Bi or Po can be far wider than the real one, as it is in PbTe and Bi₂Te₃.", "With spin–orbit coupling a gap in r²SCAN+rVV10 is usually too narrow, unless the bands are inverted, so it needn't be nearer the real one than the gap without."], "structure": {"cell": {"a": 4.432, "c": 18.246}, "sites": [["Fr", "2c", "1/3", "2/3", 0.25], ["Sc", "2a", 0, 0, 0], ["Po", "4f", "1/3", "2/3", 0.5905]], "relaxed_in": "r²SCAN+rVV10", "starting_structure": "a guess, made by putting other elements into another crystal's structure, with its cell estimated from like compounds, by learned potentials and a fit to DFT's volumes"}, "values": {"sites": {"Fr": {"Vzz_1e21_V_per_m2": -30.3, "asymmetry": 0.0}, "Sc": {"Vzz_1e21_V_per_m2": -0.061, "asymmetry": 0.0, "Vzz_axis": "along c", "isotope": "45Sc", "quadrupole_coupling_size_MHz": 0.324, "highest_NQR_line_MHz": 0.069}, "Po": {"Vzz_1e21_V_per_m2": -3.14, "asymmetry": 0.0}}}, "ground_state": {"method": "r²SCAN+rVV10", "program": "dft", "energy_above_hull_meV_per_atom": 0, "magnetic_order": "none"}, "run_times": {"this_property": ["r²SCAN+rVV10 single point with electric field gradients (8 atoms, 162 k-points): 35 s on 4 vCPUs (Intel Xeon)."]}}